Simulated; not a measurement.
{"formula": "Pd2GaSb", "space_group": "P2_1/c", "property": "band gap", "method": {"name": "HSE06, without phonons or spin–orbit coupling, but for the values that name the coupling", "program": "dft", "known_error": "In our tests HSE06 closed several narrow gaps, of up to 0.3 eV, and an optical one of 0.75 eV. A zero can also be false where the real crystal has a lower symmetry."}, "structure": {"cell": {"a": 7.2, "b": 6.573, "c": 6.05, "beta": 90.18}, "sites": [["Pd", "4e", 0.1028, 0.1919, 0.4972], ["Pd", "4e", 0.3488, 0.7028, 0.0085], ["Ga", "4e", 0.1173, 0.5638, 0.309], ["Sb", "4e", 0.3672, 0.0851, 0.1988]], "relaxed_in": "r²SCAN", "starting_structure": "a calculated one from the Alexandria database"}, "values": {"band_gap_eV": 0.0, "band_gap_with_spin_orbit_eV": 0.0}, "ground_state": {"method": "r²SCAN", "program": "dft", "energy_above_hull_meV_per_atom": 33, "band_gap_eV": 0.0, "band_gap_with_spin_orbit_eV": 0.0, "magnetic_order": "none"}, "notes_on_the_results": {"notes": ["When HSE06 is made self-consistent with spin–orbit coupling, there is still no gap."]}, "run_times": {"this_property": ["HSE06 single point with band energies (16 atoms, 54 k-points, bands at 10 k-points): 2.2 min on 16 vCPUs (Intel Xeon).", "r²SCAN+SOC single point with band energies (16 atoms, 96 k-points, with a search for the band edges over many further k-points): 29 s on 16 vCPUs (AMD EPYC).", "HSE06+SOC single point with band energies (16 atoms, 54 k-points, bands at 3 k-points): 19 min on 16 vCPUs (Intel Xeon).", "Together these used 5.8 vCPU-hours."]}}